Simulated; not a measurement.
{"formula": "Fe2O3", "space_group": "R-3c", "property": "relaxed structure and ground state", "method": {"name": "HSEsol", "program": "dft", "in_general": "The crystal is relaxed with density functional theory in a plane-wave PAW code, using HSEsol, a hybrid of PBEsol with a quarter of exact exchange at short range, with spin. DFT starts from a learned potential's guess (PET-MAD or PET-OMat) where that lies near the starting structure, and from the starting structure too where the guess goes far. A few collinear magnetic orders are tried wherever a moment survives, and the relaxation keeps the starting symmetry unless such an order lowers it. All this is at 0 K, for perfectly ordered crystals, without zero-point energy, spin–orbit coupling, a Hubbard U or long-range dispersion forces. Here r²SCAN relaxes each crystal first and searches its magnetic orders. HSEsol then relaxes it again on a coarser k-mesh, and its energy is corrected to the usual mesh by the change that r²SCAN shows between the two. In HSE06, where we tested it, that leaves an error of about 2 meV per atom in an insulator, and up to 20 in a metal. Where both functionals give a crystal no moments and a gap of over 0.15 eV, and r²SCAN shows that the coarser mesh displaces its structure, that is corrected in the same way.", "caveats": ["HSEsol keeps HSE06's screening length, which HSE06's authors chose partly by its agreement with 13 solids' measured band gaps, and this crystal may have been among them."]}, "values": {"volume_Å3_per_atom": 9.78, "density_g_per_cm3": 5.42, "formation_energy_eV_per_atom": -1.8, "band_gap_eV": 3.32, "least_direct_gap_eV": 3.34, "magnetic_order": "antiferromagnetic", "net_spin_moment_μB_per_formula_unit": 0.0, "largest_atomic_spin_moment_μB": 3.89}, "structure": {"cell": {"a": 4.988, "c": 13.626}, "sites": [["Fe", "12c", 0, 0, 0.1446], ["O", "18e", 0.3059, 0, 0.25]], "relaxed_in": "HSEsol", "starting_structure": "a measured one from the Crystallography Open Database", "before_relaxation": {"space_group": "R-3c", "cell": {"a": 5.036, "c": 13.747}, "sites": [["Fe", "12c", 0, 0, 0.1448], ["O", "18e", 0.3061, 0, 0.25]]}}, "measured": ["Measured at an unlisted temperature: a = 5.036 Å and c = 13.747 Å (Maslen et al., Acta Crystallographica B, 1994; COD 2101167). The relaxed volume is 2.8% smaller. In the measured cell, the relaxed fractional coordinates put every atom within 0.01 Å of its measured place."], "notes_on_the_results": {"notes": ["Relaxed Fe₂O₃: space group R-3c, 10 atoms in the primitive cell, 9.78 Å³ per atom, 5.42 g/cm³", "Neighbours: Fe has 6 O (3 at 1.93 and 3 at 2.10 Å) [FeO₆ octahedron, angles 78 to 103°]. O has 4 Fe (2 at 1.93 and 2 at 2.10 Å). The shortest Fe–Fe distance is 2.87 Å.", "Formation energy: −1.800 eV per atom, from ferromagnetic bcc Fe (space group Im-3m) and O₂ molecules.", "Magnetism: antiferromagnetic, with no net moment. Spins are opposed in all of the Fe–Fe pairs at 2.87 Å and in none at 2.94 Å. The moments within atomic spheres, whose radii are about 0.4 of each atom's shortest bond and so grow with it, are Fe ±3.89 μB. r²SCAN searched the magnetic orders from 13 collinear starts, and its best with opposed spins was then relaxed in HSEsol, as were parallel spins. In HSEsol it lies 269 meV per Fe below them. In r²SCAN itself, the best order with opposed spins lies 398 meV per Fe below parallel spins.", "r²SCAN had relaxed the crystal to 9.96 Å³ per atom.", "Band gap (HSEsol): 3.32 eV, indirect, from a point near k = (0.18, 0.41, 0.07) to a point near k = (0.31, 0.27, 0.78). At their nearest, the two edges' k-points lie 0.20 Å⁻¹ apart. The least direct gap is 3.34 eV, at a point near k = (0.18, 0.41, 0.07). On this structure r²SCAN's gap is 1.48 eV, and its least direct gap is 1.50 eV. Here k is in the reciprocal axes of the conventional cell."]}, "run_times": {"this_calculation": ["r²SCAN single point, 22 runs: from 3 s (10 atoms, 5×5×5 k-mesh, light settings) to 24 s (20 atoms, 64 k-points, spin-polarised, light settings) on 4 vCPUs, summing to 3.6 min.", "r²SCAN relaxation, 2 runs (10 atoms, spin-polarised): 12 s (108 k-points, 7 steps) and 24 s (6×6×6 k-mesh, 6 steps) on 4 vCPUs.", "HSEsol single point, 4 runs (10 atoms, 4×4×4 k-mesh, spin-polarised): 22 to 33 s each on 16 vCPUs, summing to 1.8 min.", "PBEsol+U single point, 2 runs (10 atoms, 3×3×3 k-mesh, spin-polarised): 3 to 4 s each on 4 vCPUs.", "HSEsol relaxation, 2 runs (10 atoms, 4×4×4 k-mesh, spin-polarised, 6 steps): 99 s to 3.3 min each on 16 vCPUs (AMD EPYC).", "r²SCAN single point with band energies, 3 runs (10 atoms, 432 k-points, spin-polarised): from 7 s (bands at 77 k-points) to 9 s (bands at 142 k-points) on 16 vCPUs, summing to 24 s.", "HSEsol single point with band energies (10 atoms, 108 k-points, bands at 5 k-points, spin-polarised): 68 s on 16 vCPUs (AMD EPYC).", "Together these used 2.5 vCPU-hours."]}}